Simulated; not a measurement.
{"formula": "Rb2NpPu2Se6", "space_group": "C2/m", "property": "Mössbauer parameters", "of": {"nucleus": "237Np"}, "method": {"name": "r²SCAN+rVV10", "program": "dft", "known_error": "In our tests its isomer shifts missed 6 measured ones by 6 mm/s on average, of a range of 92."}, "notes": ["The parameters are for atoms at rest. They are calculated with harder PAW data than usual. Velocities are for the γ ray of 59.54 keV. The coupling is eQVzz, for the ground level's tabulated quadrupole moment Q of +3886 mb (Stone, IAEA, INDC(NDS)-0833, 2021).", "The isomer shift is against NpAl₂, from the density at the nucleus by a straight line that is fitted to the measured shifts of 6 sites. So few sites, of which only one is in a metal, make the known error itself unsure. The one of Np(VI) was missed by 16 mm/s when it was left out of the fit. We haven't compared this nucleus's calculated couplings with measured ones.", "Spin–orbit coupling is left out, which can move the gradients at and beside Np and Pu. In our tests it moved some heavy elements' by next to nothing, and Bi's in Bi₂Se₃ by over half.", "The gradients are those of the magnetic state, whose order, uneven filling of the orbitals or slight distortion can give a site a gradient or an asymmetry that the structure's symmetry forbids.", "The remaining notes are on the crystal's structure and ground state.", "A partly filled 5f shell has several states in r²SCAN, and a calculation can end in one that is up to 0.1 eV per atom above the lowest, with another gap and another ranking of the magnetic orders.", "The ground state's moments on neptunium and plutonium are the spins alone, without the orbital moments that spin–orbit coupling brings. The real moments on neptunium and plutonium, and their order, may be quite different, or they may vanish.", "r²SCAN puts the filled 5f levels of neptunium and plutonium too high and the empty ones too low, so the real gap may be much wider than r²SCAN's.", "The ground state's two gaps alone don't show whether spin–orbit coupling has inverted the bands.", "With spin–orbit coupling a gap in r²SCAN+rVV10 is usually too narrow, unless the bands are inverted, so it needn't be nearer the real one than the gap without.", "r²SCAN+rVV10 can choose the wrong magnetic order, or give one to a crystal that really has none."], "structure": {"cell": {"a": 7.385, "b": 12.651, "c": 8.357, "beta": 107.25}, "sites": [["Rb", "4g", 0, 0.1691, 0], ["Np", "2c", 0, 0, 0.5], ["Pu", "4h", 0, 0.3336, 0.5], ["Se", "4i", 0.2582, 0, 0.3067], ["Se", "8j", 0.2284, 0.1631, 0.6942]], "relaxed_in": "r²SCAN+rVV10", "starting_structure": "a calculated one from the Alexandria database"}, "values": {"sites": {"Np": {"isomer_shift_mm_per_s": 2, "quadrupole_coupling_mm_per_s": null}}}, "ground_state": {"method": "r²SCAN+rVV10", "program": "dft", "energy_above_hull_meV_per_atom": 9, "magnetic_order": "ferromagnetic"}, "notes_on_the_results": {"notes": ["At Np the calculation gives a quadrupole coupling eQVzz of +20.61 mm/s, from Vzz = +10.5 at 61° to its shortest bond (to Se) and η = 0.24, with Vzz in 10²¹ V/m².", "No quadrupole coupling is given as a value, since the f shell may be partly filled, and this calculation can't be relied on for which of its orbitals are filled.", "No hyperfine field is given, since at Np it usually comes mostly from the 5f electrons' orbital moment, which needs spin–orbit coupling."]}, "run_times": {"this_property": ["r²SCAN+rVV10 single point with electric field gradients, with its SCF unconverged (11 atoms, 144 k-points, spin-polarised, 800 eV cutoff): 18 min on 16 vCPUs (Intel Xeon).", "r²SCAN+rVV10 single point with electric field gradients (11 atoms, 144 k-points, spin-polarised, 800 eV cutoff): 17 min on 32 vCPUs (Intel Xeon).", "Together these used 14 vCPU-hours."]}}